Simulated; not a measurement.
{"material": "monolayer h-BN on VN(100)", "family": "monolayer boron nitride on conductors", "design": {"channel": "h-BN", "contact": "VN", "face": null}, "system": "monolayer h-BN on VN(100)", "channel": "h-BN", "contact": "VN", "contact_structure": "rock salt", "contact_face": "(100)", "method": "One unstrained sheet on a slab of the contact, relaxed in r²SCAN+rVV10 by our DFT code, with 0.1 eV of Gaussian smearing, from a structure that the learned potential PET-MAD had chosen and relaxed. The free sheet's HSE06 band edges, with spin–orbit shifts from r²SCAN in VASP, are placed by the electrostatic potential at the sheet's innermost atoms. The values are the cells' weighted mean.", "check_against_measurements": {"summary": "Against published spectra on nine clean conductors (graphite, and faces of Cu, Ni, Pt, Ir, Rh and Ru, such as those of Fernandez et al.), the hole barriers were all too low, by 0.49 eV on average. The change from one contact to another was 0.40 eV off (root mean square), against 0.93 for predicting no change, or 0.39 against 0.52 without Ni. Rh counts at the upper of its two bands, and Ru at an upper band that was read by eye from a figure of Brugger et al. (2008). With the value that they state, the change is 1.14 eV off, against 1.44. A tenth measured contact gave no result. The other properties, the metallic compounds and the layered conductors but graphite weren't compared. These figures are from single relaxations, with no second start close to the contact.", "properties": {"hole barrier": {"bar": "missed, with an error in a change of 1.14 eV if Ru counts at its source's own value, against a bar of 0.40 and 1.44 for predicting no change, though the least resolved change rests on the 0.40 eV that its upper band gives", "least_change_taken_as_resolved": "0.4 eV"}}}, "known_limit": "A grown sheet's large moiré, with its tightly and loosely bound regions, isn't represented. Free h-BN's calculated conduction edge lies at Γ and near the vacuum level, so it is probably a diffuse state outside the sheet, which a contact would move. It was shifted rigidly all the same. The barrier to the sheet's own band at K is about 0.5 eV higher.", "limits": "This is an ideal, clean and static contact to an undoped sheet, unlike a metal that is evaporated straight onto one. The free sheet's edges are moved rigidly, which leaves out the contact's screening of the gap and the mixing of their states. Barriers read from transistors can be far lower. Only pure Fe, Co and Ni have spin, and no charge density wave is looked for, though a contact's free top layer can relax into one. The sheet can shift one thin slab's work function by up to about 0.3 eV.", "definitions": "The electron barrier is the sheet's conduction edge less the Fermi level, and the hole barrier the Fermi level less its valence edge. The spacing is between the two facing planes of atoms. The work of separation parts the two without letting either relax.", "free_sheet": {"structure": "honeycomb", "lattice_A": [2.499, 2.499], "ionisation_energy_eV": 6.576, "electron_affinity_eV": 0.955}, "values": {"electron_barrier_eV": 2.428, "hole_barrier_eV": 3.192, "work_function_of_slab_underside_eV": 3.798, "vacuum_level_change_on_adding_sheet_eV": -0.329, "rigid_work_of_separation_J_per_m2": 0.4, "spacing_between_outer_planes_A": 3.294}, "cells": [{"contact_thickness": "5 planes", "contact_strains": [0.0036, -0.0343], "area_A2": 81.15, "weight": 0.5, "values": {"electron_barrier_eV": 2.434, "hole_barrier_eV": 3.187, "work_function_of_slab_underside_eV": 3.794, "vacuum_level_change_on_adding_sheet_eV": -0.32, "rigid_work_of_separation_J_per_m2": 0.397, "spacing_between_outer_planes_A": 3.304}, "largest_force_eV_per_A": 0.038, "structure_from_learned_potential": {"cell_A": [[-2.499, 8.658, 0.0], [-8.748, -2.165, 0.0], [0.0, 0.0, 26.008]], "symbols": ["B", "N", "B", "N", "B", "N", "B", "N", "B", "N", "B", "N", "B", "N", "B", "N", "B", "N", "B", "N", "B", "N", "B", "N", "B", "N", "B", "N", "B", "N", "V", "V", "V", "V", "V", "V", "V", "V", "V", "V", "N", "N", "N", "N", "N", "N", "N", "N", "N", "N", "V", "V", "V", "V", "V", "V", "V", "V", "V", "V", "N", "N", "N", "N", "N", "N", "N", "N", "N", "N", "V", "V", "V", "V", "V", "V", "V", "V", "V", "V", "N", "N", "N", "N", "N", "N", "N", "N", "N", "N", "V", "V", "V", "V", "V", "V", "V", "V", "V", "V", "N", "N", "N", "N", "N", "N", "N", "N", "N", "N", "V", "V", "V", "V", "V", "V", "V", "V", "V", "V", "N", "N", "N", "N", "N", "N", "N", "N", "N", "N"], "positions_A": [[-9.418, 7.511, 18.933], [-9.418, 8.955, 18.912], [-10.669, 9.675, 18.922], [-10.668, 11.12, 18.899], [-11.919, 11.84, 18.937], [-11.919, 13.284, 18.926], [-6.918, 7.511, 18.957], [-6.919, 8.954, 18.944], [-8.17, 9.676, 18.927], [-8.168, 11.119, 18.927], [-9.418, 11.841, 18.919], [-9.416, 13.283, 18.934], [-10.667, 14.006, 18.936], [-10.665, 15.45, 18.931], [-4.416, 7.516, 19.008], [-4.418, 8.958, 18.996], [-5.666, 9.678, 18.983], [-5.669, 11.12, 18.989], [-6.916, 11.84, 18.974], [-6.918, 13.283, 18.994], [-8.167, 14.004, 18.976], [-8.169, 15.447, 18.981], [-1.922, 7.511, 18.963], [-1.921, 8.953, 18.943], [-3.171, 9.677, 18.972], [-3.17, 11.12, 18.947], [-4.42, 11.844, 18.981], [-4.419, 13.286, 18.973], [-5.667, 14.01, 19.004], [-5.666, 15.452, 19.003], [-4.866, 7.143, 15.254], [-3.373, 4.789, 15.256], [-1.615, 2.381, 15.256], [-0.124, 0.027, 15.26], [-7.374, 5.65, 15.254], [-5.631, 3.249, 15.254], [-4.12, 0.891, 15.256], [-9.616, 4.111, 15.256], [-8.118, 1.757, 15.255], [-6.374, -0.647, 15.253], [-8.404, -0.207, 15.521], [-9.318, 6.078, 15.523], [-7.659, 3.688, 15.524], [-6.069, 1.315, 15.523], [-2.072, 0.45, 15.52], [-2.906, 6.718, 15.517], [-10.066, 2.179, 15.519], [-4.41, -1.076, 15.515], [-5.32, 5.213, 15.522], [-3.662, 2.825, 15.511], [-2.0, 0.433, 13.468], [-2.874, 6.71, 13.468], [-9.998, 2.165, 13.468], [-8.373, -0.216, 13.468], [-4.374, -1.082, 13.468], [-5.249, 5.195, 13.468], [-3.624, 2.814, 13.468], [-9.248, 6.061, 13.468], [-7.623, 3.68, 13.468], [-5.999, 1.299, 13.468], [-7.998, 1.732, 13.27], [-6.374, -0.649, 13.27], [-7.248, 5.628, 13.27], [-5.624, 3.247, 13.27], [-1.625, 2.381, 13.27], [-8.748, -2.165, 13.27], [-9.623, 4.113, 13.27], [-3.999, 0.866, 13.27], [-4.874, 7.143, 13.27], [-3.249, 4.762, 13.27], [-1.625, 2.381, 11.119], [-8.748, -2.165, 11.119], [-9.623, 4.113, 11.119], [-7.998, 1.732, 11.119], [-3.999, 0.866, 11.119], [-4.874, 7.143, 11.119], [-3.249, 4.762, 11.119], [-6.374, -0.649, 11.119], [-7.248, 5.628, 11.119], [-5.624, 3.247, 11.119], [-7.623, 3.68, 11.275], [-5.999, 1.299, 11.275], [-4.374, -1.082, 11.275], [-5.249, 5.195, 11.275], [-9.998, 2.165, 11.275], [-8.373, -0.216, 11.275], [-9.248, 6.061, 11.275], [-3.624, 2.814, 11.275], [-2.0, 0.433, 11.275], [-2.874, 6.71, 11.275], [-9.998, 2.165, 9.174], [-8.373, -0.216, 9.174], [-9.248, 6.061, 9.174], [-7.623, 3.68, 9.174], [-3.624, 2.814, 9.174], [-2.0, 0.433, 9.174], [-2.874, 6.71, 9.174], [-5.999, 1.299, 9.174], [-4.374, -1.082, 9.174], [-5.249, 5.195, 9.174], [-7.248, 5.628, 9.128], [-5.624, 3.247, 9.128], [-3.999, 0.866, 9.128], [-4.874, 7.143, 9.128], [-9.623, 4.113, 9.128], [-7.998, 1.732, 9.128], [-6.374, -0.649, 9.128], [-3.249, 4.762, 9.128], [-1.625, 2.381, 9.128], [-8.748, -2.165, 9.128], [-9.623, 4.113, 7.251], [-7.998, 1.732, 7.251], [-6.374, -0.649, 7.251], [-7.248, 5.628, 7.251], [-3.249, 4.762, 7.251], [-1.625, 2.381, 7.251], [-8.748, -2.165, 7.251], [-5.624, 3.247, 7.251], [-3.999, 0.866, 7.251], [-4.874, 7.143, 7.251], [-4.374, -1.082, 7.0], [-5.249, 5.195, 7.0], [-3.624, 2.814, 7.0], [-2.0, 0.433, 7.0], [-9.248, 6.061, 7.0], [-7.623, 3.68, 7.0], [-5.999, 1.299, 7.0], [-2.874, 6.71, 7.0], [-9.998, 2.165, 7.0], [-8.373, -0.216, 7.0]]}, "structure_after_dft": {"cell_A": [[-2.499, 8.658, 0.0], [-8.748, -2.165, 0.0], [0.0, 0.0, 26.008]], "symbols": ["B", "N", "B", "N", "B", "N", "B", "N", "B", "N", "B", "N", "B", "N", "B", "N", "B", "N", "B", "N", "B", "N", "B", "N", "B", "N", "B", "N", "B", "N", "V", "V", "V", "V", "V", "V", "V", "V", "V", "V", "N", "N", "N", "N", "N", "N", "N", "N", "N", "N", "V", "V", "V", "V", "V", "V", "V", "V", "V", "V", "N", "N", "N", "N", "N", "N", "N", "N", "N", "N", "V", "V", "V", "V", "V", "V", "V", "V", "V", "V", "N", "N", "N", "N", "N", "N", "N", "N", "N", "N", "V", "V", "V", "V", "V", "V", "V", "V", "V", "V", "N", "N", "N", "N", "N", "N", "N", "N", "N", "N", "V", "V", "V", "V", "V", "V", "V", "V", "V", "V", "N", "N", "N", "N", "N", "N", "N", "N", "N", "N"], "positions_A": [[-9.419, 7.512, 18.661], [-9.417, 8.955, 18.653], [-10.668, 9.674, 18.676], [-10.668, 11.118, 18.653], [-11.919, 11.839, 18.69], [-11.919, 13.282, 18.66], [-6.917, 7.515, 18.662], [-6.916, 8.96, 18.667], [-8.168, 9.681, 18.645], [-8.168, 11.126, 18.654], [-9.419, 11.845, 18.642], [-9.418, 13.288, 18.654], [-10.668, 14.008, 18.648], [-10.667, 15.451, 18.655], [-4.417, 7.516, 18.764], [-4.419, 8.958, 18.793], [-5.666, 9.68, 18.744], [-5.668, 11.122, 18.774], [-6.915, 11.844, 18.719], [-6.917, 13.287, 18.745], [-8.165, 14.008, 18.692], [-8.166, 15.452, 18.703], [-1.923, 7.511, 18.713], [-1.922, 8.955, 18.692], [-3.172, 9.678, 18.742], [-3.171, 11.121, 18.732], [-4.42, 11.844, 18.762], [-4.419, 13.287, 18.766], [-5.668, 14.01, 18.771], [-5.669, 15.452, 18.788], [-4.872, 7.141, 15.26], [-3.276, 4.771, 15.26], [-1.594, 2.37, 15.261], [-0.02, 0.01, 15.262], [-7.217, 5.615, 15.258], [-5.644, 3.25, 15.26], [-3.984, 0.859, 15.263], [-9.609, 4.112, 15.264], [-7.998, 1.736, 15.26], [-6.402, -0.641, 15.258], [-8.369, -0.214, 15.557], [-9.245, 6.062, 15.519], [-7.626, 3.678, 15.548], [-5.992, 1.299, 15.533], [-2.004, 0.432, 15.557], [-2.868, 6.713, 15.539], [-10.004, 2.163, 15.531], [-4.384, -1.085, 15.529], [-5.248, 5.197, 15.561], [-3.625, 2.816, 15.525], [-2.0, 0.433, 13.43], [-2.874, 6.71, 13.43], [-9.998, 2.165, 13.43], [-8.373, -0.216, 13.43], [-4.374, -1.082, 13.43], [-5.249, 5.195, 13.43], [-3.624, 2.814, 13.43], [-9.248, 6.061, 13.43], [-7.623, 3.68, 13.43], [-5.999, 1.299, 13.43], [-7.998, 1.732, 13.325], [-6.374, -0.649, 13.325], [-7.248, 5.628, 13.325], [-5.624, 3.247, 13.325], [-1.625, 2.381, 13.325], [-8.748, -2.165, 13.325], [-9.623, 4.113, 13.325], [-3.999, 0.866, 13.325], [-4.874, 7.143, 13.325], [-3.249, 4.762, 13.325], [-1.625, 2.381, 11.242], [-8.748, -2.165, 11.242], [-9.623, 4.113, 11.242], [-7.998, 1.732, 11.242], [-3.999, 0.866, 11.242], [-4.874, 7.143, 11.242], [-3.249, 4.762, 11.242], [-6.374, -0.649, 11.242], [-7.248, 5.628, 11.242], [-5.624, 3.247, 11.242], [-7.623, 3.68, 11.303], [-5.999, 1.299, 11.303], [-4.374, -1.082, 11.303], [-5.249, 5.195, 11.303], [-9.998, 2.165, 11.303], [-8.373, -0.216, 11.303], [-9.248, 6.061, 11.303], [-3.624, 2.814, 11.303], [-2.0, 0.433, 11.303], [-2.874, 6.71, 11.303], [-9.998, 2.165, 9.221], [-8.373, -0.216, 9.221], [-9.248, 6.061, 9.221], [-7.623, 3.68, 9.221], [-3.624, 2.814, 9.221], [-2.0, 0.433, 9.221], [-2.874, 6.71, 9.221], [-5.999, 1.299, 9.221], [-4.374, -1.082, 9.221], [-5.249, 5.195, 9.221], [-7.248, 5.628, 9.22], [-5.624, 3.247, 9.22], [-3.999, 0.866, 9.22], [-4.874, 7.143, 9.22], [-9.623, 4.113, 9.22], [-7.998, 1.732, 9.22], [-6.374, -0.649, 9.22], [-3.249, 4.762, 9.22], [-1.625, 2.381, 9.22], [-8.748, -2.165, 9.22], [-9.623, 4.113, 7.324], [-7.998, 1.732, 7.324], [-6.374, -0.649, 7.324], [-7.248, 5.628, 7.324], [-3.249, 4.762, 7.324], [-1.625, 2.381, 7.324], [-8.748, -2.165, 7.324], [-5.624, 3.247, 7.324], [-3.999, 0.866, 7.324], [-4.874, 7.143, 7.324], [-4.374, -1.082, 7.055], [-5.249, 5.195, 7.055], [-3.624, 2.814, 7.055], [-2.0, 0.433, 7.055], [-9.248, 6.061, 7.055], [-7.623, 3.68, 7.055], [-5.999, 1.299, 7.055], [-2.874, 6.71, 7.055], [-9.998, 2.165, 7.055], [-8.373, -0.216, 7.055]]}}, {"contact_thickness": "6 planes", "contact_strains": [0.0036, -0.0343], "area_A2": 81.15, "weight": 0.5, "values": {"electron_barrier_eV": 2.423, "hole_barrier_eV": 3.198, "work_function_of_slab_underside_eV": 3.802, "vacuum_level_change_on_adding_sheet_eV": -0.339, "rigid_work_of_separation_J_per_m2": 0.403, "spacing_between_outer_planes_A": 3.285}, "largest_force_eV_per_A": 0.023, "structure_from_learned_potential": {"cell_A": [[-2.499, 8.658, 0.0], [-8.748, -2.165, 0.0], [0.0, 0.0, 28.191]], "symbols": ["B", "N", "B", "N", "B", "N", "B", "N", "B", "N", "B", "N", "B", "N", "B", "N", "B", "N", "B", "N", "B", "N", "B", "N", "B", "N", "B", "N", "B", "N", "V", "V", "V", "V", "V", "V", "V", "V", "V", "V", "N", "N", "N", "N", "N", "N", "N", "N", "N", "N", "V", "V", "V", "V", "V", "V", "V", "V", "V", "V", "N", "N", "N", "N", "N", "N", "N", "N", "N", "N", "V", "V", "V", "V", "V", "V", "V", "V", "V", "V", "N", "N", "N", "N", "N", "N", "N", "N", "N", "N", "V", "V", "V", "V", "V", "V", "V", "V", "V", "V", "N", "N", "N", "N", "N", "N", "N", "N", "N", "N", "V", "V", "V", "V", "V", "V", "V", "V", "V", "V", "N", "N", "N", "N", "N", "N", "N", "N", "N", "N", "V", "V", "V", "V", "V", "V", "V", "V", "V", "V", "N", "N", "N", "N", "N", "N", "N", "N", "N", "N"], "positions_A": [[-10.978, 5.586, 21.138], [-10.979, 7.03, 21.13], [-12.229, 7.751, 21.162], [-12.227, 9.193, 21.144], [-13.478, 9.917, 21.164], [-13.477, 11.359, 21.14], [-8.478, 5.587, 21.107], [-8.475, 7.029, 21.116], [-9.726, 7.752, 21.129], [-9.724, 9.195, 21.123], [-10.977, 9.915, 21.132], [-10.976, 11.359, 21.11], [-12.227, 12.079, 21.121], [-12.226, 13.524, 21.1], [-5.975, 5.585, 21.143], [-5.978, 7.029, 21.16], [-7.226, 7.749, 21.147], [-7.228, 9.193, 21.153], [-8.476, 9.914, 21.135], [-8.477, 11.358, 21.12], [-9.729, 12.079, 21.112], [-9.726, 13.522, 21.107], [-3.479, 5.59, 21.164], [-3.478, 7.032, 21.164], [-4.726, 7.756, 21.185], [-4.726, 9.198, 21.191], [-5.975, 9.919, 21.188], [-5.977, 11.362, 21.177], [-7.225, 12.081, 21.156], [-7.228, 13.523, 21.158], [-4.981, 7.166, 17.438], [-3.216, 4.752, 17.44], [-1.728, 2.401, 17.443], [0.024, -0.008, 17.44], [-7.231, 5.624, 17.437], [-5.733, 3.267, 17.439], [-3.965, 0.86, 17.437], [-9.724, 4.133, 17.438], [-7.986, 1.73, 17.436], [-6.487, -0.627, 17.437], [-8.429, -0.204, 17.705], [-9.265, 6.066, 17.7], [-7.679, 3.693, 17.704], [-6.019, 1.302, 17.694], [-2.012, 0.434, 17.701], [-2.926, 6.718, 17.695], [-10.012, 2.169, 17.706], [-4.43, -1.067, 17.698], [-5.266, 5.2, 17.69], [-3.68, 2.824, 17.698], [-2.0, 0.433, 15.648], [-2.874, 6.71, 15.648], [-9.998, 2.165, 15.648], [-8.373, -0.216, 15.648], [-4.374, -1.082, 15.648], [-5.249, 5.195, 15.648], [-3.624, 2.814, 15.648], [-9.248, 6.061, 15.648], [-7.623, 3.68, 15.648], [-5.999, 1.299, 15.648], [-7.998, 1.732, 15.462], [-6.374, -0.649, 15.462], [-7.248, 5.628, 15.462], [-5.624, 3.247, 15.462], [-1.625, 2.381, 15.462], [-8.748, -2.165, 15.462], [-9.623, 4.113, 15.462], [-3.999, 0.866, 15.462], [-4.874, 7.143, 15.462], [-3.249, 4.762, 15.462], [-1.625, 2.381, 13.256], [-8.748, -2.165, 13.256], [-9.623, 4.113, 13.256], [-7.998, 1.732, 13.256], [-3.999, 0.866, 13.256], [-4.874, 7.143, 13.256], [-3.249, 4.762, 13.256], [-6.374, -0.649, 13.256], [-7.248, 5.628, 13.256], [-5.624, 3.247, 13.256], [-7.623, 3.68, 13.469], [-5.999, 1.299, 13.469], [-4.374, -1.082, 13.469], [-5.249, 5.195, 13.469], [-9.998, 2.165, 13.469], [-8.373, -0.216, 13.469], [-9.248, 6.061, 13.469], [-3.624, 2.814, 13.469], [-2.0, 0.433, 13.469], [-2.874, 6.71, 13.469], [-9.998, 2.165, 11.446], [-8.373, -0.216, 11.446], [-9.248, 6.061, 11.446], [-7.623, 3.68, 11.446], [-3.624, 2.814, 11.446], [-2.0, 0.433, 11.446], [-2.874, 6.71, 11.446], [-5.999, 1.299, 11.446], [-4.374, -1.082, 11.446], [-5.249, 5.195, 11.446], [-7.248, 5.628, 11.225], [-5.624, 3.247, 11.225], [-3.999, 0.866, 11.225], [-4.874, 7.143, 11.225], [-9.623, 4.113, 11.225], [-7.998, 1.732, 11.225], [-6.374, -0.649, 11.225], [-3.249, 4.762, 11.225], [-1.625, 2.381, 11.225], [-8.748, -2.165, 11.225], [-9.623, 4.113, 9.062], [-7.998, 1.732, 9.062], [-6.374, -0.649, 9.062], [-7.248, 5.628, 9.062], [-3.249, 4.762, 9.062], [-1.625, 2.381, 9.062], [-8.748, -2.165, 9.062], [-5.624, 3.247, 9.062], [-3.999, 0.866, 9.062], [-4.874, 7.143, 9.062], [-4.374, -1.082, 9.226], [-5.249, 5.195, 9.226], [-3.624, 2.814, 9.226], [-2.0, 0.433, 9.226], [-9.248, 6.061, 9.226], [-7.623, 3.68, 9.226], [-5.999, 1.299, 9.226], [-2.874, 6.71, 9.226], [-9.998, 2.165, 9.226], [-8.373, -0.216, 9.226], [-9.248, 6.061, 7.267], [-7.623, 3.68, 7.267], [-5.999, 1.299, 7.267], [-4.374, -1.082, 7.267], [-2.874, 6.71, 7.267], [-9.998, 2.165, 7.267], [-8.373, -0.216, 7.267], [-5.249, 5.195, 7.267], [-3.624, 2.814, 7.267], [-2.0, 0.433, 7.267], [-3.999, 0.866, 7.0], [-4.874, 7.143, 7.0], [-3.249, 4.762, 7.0], [-1.625, 2.381, 7.0], [-6.374, -0.649, 7.0], [-7.248, 5.628, 7.0], [-5.624, 3.247, 7.0], [-8.748, -2.165, 7.0], [-9.623, 4.113, 7.0], [-7.998, 1.732, 7.0]]}, "structure_after_dft": {"cell_A": [[-2.499, 8.658, 0.0], [-8.748, -2.165, 0.0], [0.0, 0.0, 28.191]], "symbols": ["B", "N", "B", "N", "B", "N", "B", "N", "B", "N", "B", "N", "B", "N", "B", "N", "B", "N", "B", "N", "B", "N", "B", "N", "B", "N", "B", "N", "B", "N", "V", "V", "V", "V", "V", "V", "V", "V", "V", "V", "N", "N", "N", "N", "N", "N", "N", "N", "N", "N", "V", "V", "V", "V", "V", "V", "V", "V", "V", "V", "N", "N", "N", "N", "N", "N", "N", "N", "N", "N", "V", "V", "V", "V", "V", "V", "V", "V", "V", "V", "N", "N", "N", "N", "N", "N", "N", "N", "N", "N", "V", "V", "V", "V", "V", "V", "V", "V", "V", "V", "N", "N", "N", "N", "N", "N", "N", "N", "N", "N", "V", "V", "V", "V", "V", "V", "V", "V", "V", "V", "N", "N", "N", "N", "N", "N", "N", "N", "N", "N", "V", "V", "V", "V", "V", "V", "V", "V", "V", "V", "N", "N", "N", "N", "N", "N", "N", "N", "N", "N"], "positions_A": [[-10.974, 5.596, 20.905], [-10.974, 7.04, 20.878], [-12.224, 7.762, 20.933], [-12.223, 9.206, 20.914], [-13.473, 9.929, 20.958], [-13.472, 11.372, 20.953], [-8.474, 5.602, 20.839], [-8.472, 7.046, 20.846], [-9.724, 7.765, 20.851], [-9.721, 9.208, 20.855], [-10.972, 9.927, 20.871], [-10.971, 11.37, 20.86], [-12.222, 12.09, 20.891], [-12.221, 13.533, 20.864], [-5.969, 5.601, 20.907], [-5.971, 7.044, 20.933], [-7.22, 7.766, 20.876], [-7.22, 9.21, 20.884], [-8.471, 9.931, 20.846], [-8.47, 11.376, 20.845], [-9.722, 12.096, 20.834], [-9.721, 13.541, 20.84], [-3.474, 5.602, 20.972], [-3.474, 7.044, 20.98], [-4.722, 7.767, 20.976], [-4.723, 9.209, 21.002], [-5.971, 9.932, 20.962], [-5.973, 11.373, 20.994], [-7.219, 12.096, 20.933], [-7.222, 13.537, 20.969], [-4.94, 7.165, 17.478], [-3.196, 4.741, 17.478], [-1.631, 2.39, 17.478], [-0.035, 0.022, 17.48], [-7.251, 5.627, 17.476], [-5.651, 3.255, 17.481], [-3.957, 0.846, 17.478], [-9.587, 4.1, 17.477], [-8.067, 1.756, 17.475], [-6.317, -0.677, 17.475], [-8.354, -0.209, 17.742], [-9.268, 6.055, 17.753], [-7.612, 3.681, 17.783], [-6.006, 1.295, 17.72], [-1.989, 0.438, 17.793], [-2.881, 6.712, 17.724], [-10.008, 2.167, 17.804], [-4.383, -1.086, 17.806], [-5.234, 5.198, 17.748], [-3.644, 2.808, 17.762], [-2.0, 0.433, 15.674], [-2.874, 6.71, 15.674], [-9.998, 2.165, 15.674], [-8.373, -0.216, 15.674], [-4.374, -1.082, 15.674], [-5.249, 5.195, 15.674], [-3.624, 2.814, 15.674], [-9.248, 6.061, 15.674], [-7.623, 3.68, 15.674], [-5.999, 1.299, 15.674], [-7.998, 1.732, 15.521], [-6.374, -0.649, 15.521], [-7.248, 5.628, 15.521], [-5.624, 3.247, 15.521], [-1.625, 2.381, 15.521], [-8.748, -2.165, 15.521], [-9.623, 4.113, 15.521], [-3.999, 0.866, 15.521], [-4.874, 7.143, 15.521], [-3.249, 4.762, 15.521], [-1.625, 2.381, 13.307], [-8.748, -2.165, 13.307], [-9.623, 4.113, 13.307], [-7.998, 1.732, 13.307], [-3.999, 0.866, 13.307], [-4.874, 7.143, 13.307], [-3.249, 4.762, 13.307], [-6.374, -0.649, 13.307], [-7.248, 5.628, 13.307], [-5.624, 3.247, 13.307], [-7.623, 3.68, 13.527], [-5.999, 1.299, 13.527], [-4.374, -1.082, 13.527], [-5.249, 5.195, 13.527], [-9.998, 2.165, 13.527], [-8.373, -0.216, 13.527], [-9.248, 6.061, 13.527], [-3.624, 2.814, 13.527], [-2.0, 0.433, 13.527], [-2.874, 6.71, 13.527], [-9.998, 2.165, 11.498], [-8.373, -0.216, 11.498], [-9.248, 6.061, 11.498], [-7.623, 3.68, 11.498], [-3.624, 2.814, 11.498], [-2.0, 0.433, 11.498], [-2.874, 6.71, 11.498], [-5.999, 1.299, 11.498], [-4.374, -1.082, 11.498], [-5.249, 5.195, 11.498], [-7.248, 5.628, 11.279], [-5.624, 3.247, 11.279], [-3.999, 0.866, 11.279], [-4.874, 7.143, 11.279], [-9.623, 4.113, 11.279], [-7.998, 1.732, 11.279], [-6.374, -0.649, 11.279], [-3.249, 4.762, 11.279], [-1.625, 2.381, 11.279], [-8.748, -2.165, 11.279], [-9.623, 4.113, 9.136], [-7.998, 1.732, 9.136], [-6.374, -0.649, 9.136], [-7.248, 5.628, 9.136], [-3.249, 4.762, 9.136], [-1.625, 2.381, 9.136], [-8.748, -2.165, 9.136], [-5.624, 3.247, 9.136], [-3.999, 0.866, 9.136], [-4.874, 7.143, 9.136], [-4.374, -1.082, 9.285], [-5.249, 5.195, 9.285], [-3.624, 2.814, 9.285], [-2.0, 0.433, 9.285], [-9.248, 6.061, 9.285], [-7.623, 3.68, 9.285], [-5.999, 1.299, 9.285], [-2.874, 6.71, 9.285], [-9.998, 2.165, 9.285], [-8.373, -0.216, 9.285], [-9.248, 6.061, 7.33], [-7.623, 3.68, 7.33], [-5.999, 1.299, 7.33], [-4.374, -1.082, 7.33], [-2.874, 6.71, 7.33], [-9.998, 2.165, 7.33], [-8.373, -0.216, 7.33], [-5.249, 5.195, 7.33], [-3.624, 2.814, 7.33], [-2.0, 0.433, 7.33], [-3.999, 0.866, 7.037], [-4.874, 7.143, 7.037], [-3.249, 4.762, 7.037], [-1.625, 2.381, 7.037], [-6.374, -0.649, 7.037], [-7.248, 5.628, 7.037], [-5.624, 3.247, 7.037], [-8.748, -2.165, 7.037], [-9.623, 4.113, 7.037], [-7.998, 1.732, 7.037]]}}], "notes_on_the_results": {"notes": ["in the first cell, a second start, pressed to 2.2 Å from the contact, found no lower minimum close to it", "in the second cell, a second start, pressed to 2.2 Å from the contact, found no lower minimum close to it"]}, "run_times": ["starting structure from the learned potential PET-MAD, 2 runs (130 to 150 atoms): 78 to 96 s each on 16 vCPUs (AMD EPYC, Intel Xeon).", "r²SCAN+rVV10 relaxation in our DFT code, 5 runs (130 to 150 atoms): 256 to 1,001 s each on 60 vCPUs (AMD EPYC).", "r²SCAN+rVV10 single point in our DFT code, 2 runs (130 to 150 atoms): 94 to 144 s each on 60 vCPUs (AMD EPYC).", "r²SCAN+rVV10 single points on the whole and its two parts in our DFT code, 2 runs (130 to 150 atoms): 105 to 136 s each on 60 vCPUs (AMD EPYC)."]}